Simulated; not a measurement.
{"formula": "C7H8Br2", "space_group": "P-1", "property": "relaxed structure and formation energy", "method": {"name": "r²SCAN+rVV10", "program": "dft", "known_error": "On molecular and organic crystals with hydrogen in our tests, none with a Hubbard U, it put 14 formation energies 0.1 eV per atom below their measured enthalpies, and made volumes 5% too small, on average. Its competing phases and elements may have used any of our builds. Put on one zero, their energies agreed within 0.13 meV per atom in nine of ten, but about one magnetic run in fifty ended in another state."}, "notes": ["The hull is built from a list of measured and predicted phases of these elements, in the same method. Most of those were relaxed by a learned potential and then loosely by DFT, which in a few left the potential's cell as it was.", "The formation energy leaves out zero-point energy, which matters with so much hydrogen.", "The cohesive energy is relative to free atoms, and not to free molecules.", "An organic compound can lie far above the hull and still keep, since its bonds change only over high barriers.", "The groups are judged by their atoms' distances, and leave out bonds to metals.", "A label such as C1 counts that element's sites, in the structure's order.", "The formation energy is relative to graphite, H₂ molecules and solid Br₂.", "Our list of phases has no other structure of this formula, so none was compared."], "caution": "Some of these results are doubtful; see the notes after them.", "structure": {"cell": {"a": 5.247, "b": 11.565, "c": 13.69, "alpha": 78.48, "beta": 80.6, "gamma": 84.17}, "sites": [["C", "2i", 0.0153, 0.2631, 0.1879], ["C", "2i", 0.0248, 0.7533, 0.1339], ["C", "2i", 0.0454, 0.032, 0.2955], ["C", "2i", 0.0387, 0.6543, 0.3055], ["C", "2i", 0.1069, 0.9389, 0.7818], ["C", "2i", 0.126, 0.7403, 0.2235], ["C", "2i", 0.1209, 0.8231, 0.8354], ["C", "2i", 0.1501, 0.4206, 0.7008], ["C", "2i", 0.1628, 0.3209, 0.8735], ["C", "2i", 0.1679, 0.2353, 0.2645], ["C", "2i", 0.182, 0.118, 0.3183], ["C", "2i", 0.246, 0.5133, 0.6132], ["C", "2i", 0.2481, 0.4071, 0.7915], ["C", "2i", 0.3118, 0.3269, 0.2912], ["H", "2i", 0.0008, 0.3531, 0.146], ["H", "2i", 0.0574, 0.9425, 0.3382], ["H", "2i", 0.0876, 0.8218, 0.0707], ["H", "2i", 0.1201, 0.6442, 0.375], ["H", "2i", 0.1645, 0.5081, 0.546], ["H", "2i", 0.1962, 0.6022, 0.6298], ["H", "2i", 0.2172, 1.0051, 0.7985], ["H", "2i", 0.2428, 0.7991, 0.8942], ["H", "2i", 0.2461, 0.3095, 0.9426], ["H", "2i", 0.2735, 0.7967, 0.2295], ["H", "2i", 0.2557, 0.4152, 0.2521], ["H", "2i", 0.3057, 0.094, 0.3765], ["H", "2i", 0.276, 0.3251, 0.3725], ["H", "2i", 0.3951, 0.4635, 0.7978], ["H", "2i", 0.4569, 0.5036, 0.5953], ["H", "2i", 0.5207, 0.3096, 0.2712], ["Br", "2i", 0.2483, 0.8547, 0.5333], ["Br", "2i", 0.324, 0.5607, 0.0324], ["Br", "2i", 0.3295, 0.0317, 0.0585], ["Br", "2i", 0.4192, 0.2146, 0.5851]], "relaxed_in": "r²SCAN+rVV10", "before_relaxation": {"source": "a measured one from the Crystallography Open Database", "space_group": "P-1", "cell": {"a": 5.516, "b": 11.715, "c": 13.551, "alpha": 79.76, "beta": 80.89, "gamma": 85.56}, "sites": [["C", "2i", 0.0122, 0.2564, 0.1848], ["C", "2i", 0.0193, 0.7521, 0.1394], ["C", "2i", 0.0336, 0.0337, 0.2934], ["C", "2i", 0.0532, 0.6492, 0.3059], ["C", "2i", 0.1199, 0.9396, 0.7799], ["C", "2i", 0.1285, 0.7355, 0.2254], ["C", "2i", 0.1293, 0.828, 0.8346], ["C", "2i", 0.1318, 0.4234, 0.6994], ["C", "2i", 0.1639, 0.319, 0.8673], ["C", "2i", 0.1663, 0.2303, 0.2584], ["C", "2i", 0.1756, 0.1172, 0.313], ["C", "2i", 0.2196, 0.5168, 0.6122], ["C", "2i", 0.2392, 0.4062, 0.7871], ["C", "2i", 0.3199, 0.3213, 0.2809], ["H", "2i", 0.0035, 0.3328, 0.1472], ["H", "2i", 0.0416, 0.9571, 0.3308], ["H", "2i", 0.0694, 0.8123, 0.0847], ["H", "2i", 0.1284, 0.6392, 0.3654], ["H", "2i", 0.1512, 0.5069, 0.552], ["H", "2i", 0.1653, 0.5932, 0.6299], ["H", "2i", 0.2177, 0.9973, 0.7925], ["H", "2i", 0.2328, 0.8091, 0.8856], ["H", "2i", 0.2385, 0.3082, 0.927], ["H", "2i", 0.2564, 0.7834, 0.2297], ["H", "2i", 0.2704, 0.3978, 0.2454], ["H", "2i", 0.2797, 0.0977, 0.3637], ["H", "2i", 0.2951, 0.3216, 0.354], ["H", "2i", 0.3654, 0.4546, 0.7924], ["H", "2i", 0.3996, 0.511, 0.598], ["H", "2i", 0.4939, 0.3034, 0.2577], ["Br", "2i", 0.2729, 0.8548, 0.5278], ["Br", "2i", 0.3352, 0.5574, 0.0298], ["Br", "2i", 0.3399, 0.032, 0.0548], ["Br", "2i", 0.4154, 0.2148, 0.5843]]}}, "values": {"formation_energy_eV_per_atom": -0.053, "energy_above_hull_meV_per_atom": 122, "cohesive_energy_eV_per_atom": 4.5, "band_gap_eV": 1.94, "gap_is_direct": false, "least_direct_gap_eV": 2.05, "density_g_per_cm3": 2.09, "volume_Å3_per_atom": 11.78, "magnetic_order": "none", "covalent_groups_of_non_metals_per_formula_unit": {"C7H8": 1, "Br2": 1}, "dimensions_of_bonding": 0, "is_polar": false, "nearest_neighbours_Å": {"C–H": 1.08, "C–C": 1.39, "Br–Br": 2.36}, "neighbours": {"C1, C2, C3, C4, C5, C6, C7, C9, C11 and C13": "1 H at 1.08 to 1.09 Å and 2 C at 1.39 to 1.41 Å (C–C–C 119 to 121°)", "C8 and C10": "3 C at 1.39 to 1.50 Å", "C12 and C14": "3 H at 1.09 Å and 1 C at 1.49 to 1.50 Å", "H1, H2, H3, H4, H5, H6, H7, H8, H9, H10, H11, H12, H13, H14, H15 and H16": "1 C at 1.08 to 1.09 Å", "Br1, Br2, Br3 and Br4": "1 Br at 2.36 to 2.37 Å"}, "lowest_mixture_of_other_formulas": [{"formula": "CH4", "space_group": "I-43m", "share_of_atoms": 0.441, "formation_energy_eV_per_atom": -0.258, "structure_is_from": "the Materials Project"}, {"formula": "C", "share_of_atoms": 0.324}, {"formula": "HBr", "space_group": "Cmc2_1", "share_of_atoms": 0.235, "formation_energy_eV_per_atom": -0.264, "structure_is_from": "the Materials Project"}], "energy_above_that_mixture_meV_per_atom": 122}, "measured": ["Measured at 123 K: a = 5.516 Å, b = 11.715 Å, c = 13.551 Å, α = 79.76°, β = 80.89° and γ = 85.56° (Vasilyev et al., New Journal of Chemistry, 2002; COD 7050785). The relaxed volume is 5.7% smaller. In the measured cell, the relaxed fractional coordinates put every atom but H within 0.17 Å of its measured place, and every H within 0.32 Å. A measured place of H is often rough, above all where it was found with X-rays, which hardly see H and put it too near the atom that it is bonded to. One Br atom's nearest Br in the measured crystal lies at 2.29 Å, and in the relaxed one those two lie 2.36 Å apart. Either the calculation or the measurement may be at fault, since published coordinates are often much less sure than the cell."], "notes_on_the_results": {"notes": ["DFT reaches this structure both by itself and after a learned potential has taken the relaxation's first steps. No distortion of lower symmetry was looked for, except any that an order of spins or orbitals brings, so the crystal may be unstable against one.", "Its volume ends 6% smaller than in the measured structure from which it began. The calculation leaves out thermal and zero-point expansion.", "The strongest bonds, judged by their lengths, form separate C₇H₈ and Br₂ groups, and the shortest contact between those is H–H at 2.34 Å. That joins two of one kind of part, and not parts of different kinds. Between atoms other than H it is C–Br at 2.82 Å.", "No moments survive from a start with parallel spins.", "The band gap is indirect, from the zone-boundary point k = (0.5, 0, 0.5) to the zone-boundary point k = (0, 0, 0.5). The least direct gap lies at the zone-boundary point k = (0.5, 0, 0.5). Here k is in the reciprocal axes of the conventional cell.", "In our tests on crystals of molecules, so narrow a gap in r²SCAN+rVV10 was typically 25 to 40% narrower than HSE06's, which may itself be too narrow."]}, "run_times": {"relaxation_and_ground_state": ["The learned potential PET-MAD, first guess at the structure, which DFT may not use (68 atoms): 60 s on 4 vCPUs (AMD EPYC).", "r²SCAN+rVV10 single point, 2 runs (68 atoms, spin-polarised): 19 s (12 k-points) and 27 s (16 k-points) on 16 vCPUs.", "r²SCAN+rVV10 relaxation, 4 runs (68 atoms): from 12 s (16 k-points, 2 steps) to 44 s (16 k-points, 13 steps) on 16 vCPUs (AMD EPYC), summing to 1.8 min.", "r²SCAN+rVV10 single point with band energies, 4 runs (68 atoms, 16 k-points): from 11 s (bands at 15 k-points) to 20 s (bands at 57 k-points) on 16 vCPUs (AMD EPYC), summing to 65 s.", "Together these used 63 vCPU-minutes."]}}